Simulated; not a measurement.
{"formula": "Ag2Sc2SnS6", "space_group": "C2/m", "property": "infrared spectrum", "method": {"name": "r²SCAN, from the harmonic vibrations at Γ and the Born charges", "program": "dft", "known_error": "In our tests of r²SCAN on 200 measured infrared and Raman lines of 41 crystals, half of the frequencies were within 1.6% and nine in ten within 7%, soft ones worst, but no intensity was compared with a measurement."}, "notes": ["By symmetry, the optical modes are 7Ag + 8Bg, seen in Raman spectra alone; and 6Au + 9Bu, seen in infrared spectra alone.", "Only a few kinds of bond are examined in naming a mode's motion, so it may also stretch others.", "The lines are at their harmonic, transverse frequencies. Stability away from Γ wasn't calculated. Intensities are areas, averaged over directions and for a mole of the formula as it's written. A relative one has the largest as 100, and is null where symmetry forbids the line. Brackets give the direction of the field that is absorbed. Only the main shares of the kinetic energy are given.", "The values leave out spin–orbit coupling.", "The remaining notes are on the crystal's structure and ground state.", "r²SCAN puts Cu's and Ag's filled d levels too high, so such a compound's gap is typically 0.6 to 1.1 eV too narrow, and can close."], "caution": "Some of these results are doubtful; see the notes after them.", "structure": {"cell": {"a": 6.446, "b": 11.225, "c": 6.67, "beta": 102.64}, "sites": [["Ag", "4g", 0, 0.1522, 0], ["Sc", "4h", 0, 0.3336, 0.5], ["Sn", "2c", 0, 0, 0.5], ["S", "4i", 0.2766, 0, 0.2798], ["S", "8j", 0.2142, 0.1662, 0.7221]], "relaxed_in": "r²SCAN", "starting_structure": "a calculated one from the Alexandria database"}, "values": {"infrared_active_lines": 15, "strongest_line_cm-1": 206, "its_intensity_km_per_mol": 2091, "total_intensity_km_per_mol": 5916, "highest_polar_longitudinal_frequency_cm-1": 364, "lines": [{"frequency_cm-1": 12, "symmetry": "Au (∥ b)", "relative_intensity": 3, "raman_active": false, "kinetic_energy": "Ag 65%, S 20%"}, {"frequency_cm-1": 34, "symmetry": "Ag", "relative_intensity": null, "raman_active": true, "kinetic_energy": "Ag 100%"}, {"frequency_cm-1": 34, "symmetry": "Bg", "relative_intensity": null, "raman_active": true, "kinetic_energy": "Ag 99%"}, {"frequency_cm-1": 35, "symmetry": "Bu (⊥ b)", "relative_intensity": 3, "raman_active": false, "kinetic_energy": "Ag 63%, S 18%"}, {"frequency_cm-1": 83, "symmetry": "Bg", "relative_intensity": null, "raman_active": true, "kinetic_energy": "Ag 40%, Sc 39%, S 21%"}, {"frequency_cm-1": 93, "symmetry": "Bu (⊥ b)", "relative_intensity": 0, "raman_active": false, "kinetic_energy": "Sn 57%, Sc 27%"}, {"frequency_cm-1": 105, "symmetry": "Bg", "relative_intensity": null, "raman_active": true, "kinetic_energy": "Ag 50%, Sc 33%, S 17%"}, {"frequency_cm-1": 126, "symmetry": "Bu (⊥ b)", "relative_intensity": 4, "raman_active": false, "kinetic_energy": "Ag 45%, Sn 27%, S 21%"}, {"frequency_cm-1": 147, "symmetry": "Au (∥ b)", "relative_intensity": 5, "raman_active": false, "kinetic_energy": "Sn 59%, S 24%, Sc 17%"}, {"frequency_cm-1": 169, "symmetry": "Bu (⊥ b)", "relative_intensity": 8, "raman_active": false, "kinetic_energy": "Sc 57%"}, {"frequency_cm-1": 171, "symmetry": "Ag", "relative_intensity": null, "raman_active": true, "kinetic_energy": "S 52%, Sc 48%"}, {"frequency_cm-1": 175, "symmetry": "Bg", "relative_intensity": null, "raman_active": true, "kinetic_energy": "S 60%, Sc 36%"}, {"frequency_cm-1": 203, "symmetry": "Bg", "relative_intensity": null, "raman_active": true, "kinetic_energy": "S 72%, Sc 26%"}, {"frequency_cm-1": 206, "symmetry": "Au (∥ b)", "relative_intensity": 100, "raman_active": false, "kinetic_energy": "S 52%, Sc 40%", "motion": "stretches Sn–S"}, {"frequency_cm-1": 208, "symmetry": "Ag", "relative_intensity": null, "raman_active": true, "kinetic_energy": "S 96%", "motion": "stretches Ag–S"}, {"frequency_cm-1": 218, "symmetry": "Bu (⊥ b)", "relative_intensity": 94, "raman_active": false, "kinetic_energy": "S 60%, Sn 19%, Sc 17%", "motion": "stretches Sn–S"}, {"frequency_cm-1": 221, "symmetry": "Bu (⊥ b)", "relative_intensity": 3, "raman_active": false, "kinetic_energy": "S 97%", "motion": "stretches Ag–S"}, {"frequency_cm-1": 233, "symmetry": "Bg", "relative_intensity": null, "raman_active": true, "kinetic_energy": "S 89%"}, {"frequency_cm-1": 236, "symmetry": "Ag", "relative_intensity": null, "raman_active": true, "kinetic_energy": "S 99%"}, {"frequency_cm-1": 244, "symmetry": "Bu (⊥ b)", "relative_intensity": 9, "raman_active": false, "kinetic_energy": "S 84%", "motion": "stretches Sn–S"}, {"frequency_cm-1": 250, "symmetry": "Bg", "relative_intensity": null, "raman_active": true, "kinetic_energy": "S 59%, Sc 40%"}, {"frequency_cm-1": 253, "symmetry": "Au (∥ b)", "relative_intensity": 4, "raman_active": false, "kinetic_energy": "S 93%"}, {"frequency_cm-1": 268, "symmetry": "Au (∥ b)", "relative_intensity": 2, "raman_active": false, "kinetic_energy": "S 95%", "motion": "stretches Ag–S"}, {"frequency_cm-1": 269, "symmetry": "Ag", "relative_intensity": null, "raman_active": true, "kinetic_energy": "S 96%", "motion": "stretches Sn–S"}, {"frequency_cm-1": 276, "symmetry": "Ag", "relative_intensity": null, "raman_active": true, "kinetic_energy": "S 57%, Sc 43%"}, {"frequency_cm-1": 282, "symmetry": "Au (∥ b)", "relative_intensity": 5, "raman_active": false, "kinetic_energy": "S 86%"}, {"frequency_cm-1": 298, "symmetry": "Bu (⊥ b)", "relative_intensity": 6, "raman_active": false, "kinetic_energy": "S 78%", "motion": "stretches Sn–S"}, {"frequency_cm-1": 303, "symmetry": "Bg", "relative_intensity": null, "raman_active": true, "kinetic_energy": "S 82%", "motion": "stretches Ag–S"}, {"frequency_cm-1": 311, "symmetry": "Ag", "relative_intensity": null, "raman_active": true, "kinetic_energy": "S 100%", "motion": "stretches Ag–S"}, {"frequency_cm-1": 326, "symmetry": "Bu (⊥ b)", "relative_intensity": 38, "raman_active": false, "kinetic_energy": "S 52%, Sc 40%"}]}, "ground_state": {"method": "r²SCAN", "program": "dft", "energy_above_hull_meV_per_atom": 34, "magnetic_order": "none"}, "notes_on_the_results": {"notes": ["The second strongest line, at 218 cm⁻¹, is 94% as strong as the strongest, so a small error could make them change places.", "The Born charges, as means over directions and each element's atoms, are 1.25 for Ag, 3.87 for Sc, 4.09 for Sn and −2.39 for S. A line's dipole needn't follow from the mean Born charges, since their principal values run from 1.05 to 1.58 for Ag, from 2.28 to 4.87 for Sc, from 2.80 to 5.27 for Sn and from −3.00 to −1.64 for S.", "The polar mode at 12 cm⁻¹ is so soft that a small error in the forces would move it far.", "The lowest vibration at Γ, at 12 cm⁻¹, is too near zero to tell whether the crystal would distort."]}, "run_times": {"this_property": ["r²SCAN DFPT Γ-point phonons, permittivity and Born charges with their ground state (11 atoms, 96 k-points, further k-points of its own for the field's response): 2.3 min on 16 vCPUs (Intel Xeon).", "r²SCAN DFPT Γ-point phonons with their ground state (11 atoms, 448 k-points): 2.2 min on 16 vCPUs (Intel Xeon).", "Together these used 72 vCPU-minutes."]}}